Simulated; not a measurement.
{"formula": "La5InSe8", "space_group": "I-4", "property": "piezoelectric response", "method": {"name": "r²SCAN+rVV10, from the Berry phases and stresses of strained cells, the Born charges and the vibrations at Γ, at 0 K, with the response to a field in r²SCAN", "program": "dft", "known_error": "In our tests of r²SCAN on three crystals like wurtzite, d₃₃ was 2 to 20% from the measured one, and a soft crystal's coefficients, or those whose electrons' and atoms' parts largely cancel, can be much further off."}, "notes": ["The coefficients are the independent ones of one domain, in Voigt's notation, with x along a and y in the plane of a and b. e is for a held strain, and d for a free crystal. Both change sign in the inverted crystal."], "caution": "The crystal's structure or ground state is in some doubt; see the notes after the results.", "structure": {"cell": {"a": 9.14, "c": 9.047}, "sites": [["La", "2a", 0, 0, 0], ["La", "8g", 0.1323, 0.248, 0.6203], ["In", "2c", 0, 0.5, 0.25], ["Se", "8g", 0.075, 0.3196, 0.9396], ["Se", "8g", 0.0769, 0.1666, 0.2998]], "relaxed_in": "r²SCAN+rVV10", "starting_structure": "a guess, made by putting other elements into another crystal's structure, and relaxing or resizing it with learned potentials"}, "values": {"largest_longitudinal_e_C_per_m2": 0.45, "largest_longitudinal_d_pC_per_N": 8.8, "largest_shear_d_pC_per_N": 16.8, "size_of_hydrostatic_d_pC_per_N": 0.0, "largest_longitudinal_g_mV_m_per_N": 38.7, "largest_thickness_coupling_k2_percent": 0.9, "largest_shear_thickness_coupling_k2_percent": 3.2, "largest_clamped_film_e31f_C_per_m2": 0.61, "largest_harvesting_figure_GPa": 1.6, "e_C_per_m2": {"e14": -0.37, "e15": -0.27, "e31": -0.02, "e36": -0.29}, "d_pC_per_N": {"d14": -13.6, "d15": -9.8, "d31": 0.9, "d36": -15.0}, "elastic_constants_GPa": {"C11": 115, "C12": 31.7, "C13": 35.9, "C33": 125, "C44": 27.3, "C66": 19.9, "C16": 6.3}}, "ground_state": {"method": "r²SCAN+rVV10", "program": "dft", "energy_above_hull_meV_per_atom": 16, "magnetic_order": "none"}, "notes_on_the_results": {"notes": ["The longitudinal e is largest in size along (x, y, z) = (0.70, 0.42, 0.58), at −0.45 C/m². Of that, −0.18 comes from the electrons with the atoms held, and −0.27 from the atoms' shifts.", "A plate's most nearly longitudinal thickness vibration has a coupling k² of up to 0.9%, with the plate's normal along (x, y, z) = (0.67, 0.46, 0.58). Along it, the static permittivity with the cell held is 25.0, and the stiffness against stretching is 99 GPa. A shear thickness vibration's k² is up to 3.2%, with the normal along (x, y, z) = (0.89, 0.46, 0.00). Its motion is along (x, y, z) = (0.00, 0.00, 1.00), with an e of 0.46 C/m² in size and a stiffness at zero field of 27.3 GPa. The static permittivity along that normal is 26.3.", "In a film that its substrate holds in the plane, the transverse coefficient e₃₁,f, which is the charge on its faces for a stretch in the plane, is up to 0.61 C/m² in size, with the film's normal along (x, y, z) = (0.59, 0.67, 0.45). With that normal, e₃₁,f is +0.61 C/m² for a stretch along (x, y, z) = (−0.70, 0.14, 0.70), against +0.06 for one across that. Of the +0.61, +0.22 comes from the electrons with the atoms held, and +0.39 from the atoms' shifts. The harvesting figure e₃₁,f²/ε is up to 1.6 GPa, with the normal along (x, y, z) = (0.59, 0.66, 0.47), where the film's relative permittivity is 25.7.", "In size, the largest longitudinal d is 8.8 pC/N, along (x, y, z) = (0.68, 0.45, 0.58). The largest voltage coefficient g of a plate with electrodes on its faces, which is d over the free crystal's permittivity, both along its normal, is 38.7 mV m/N, along (x, y, z) = (0.67, 0.44, 0.60). The largest shear coefficient of any cut is 16.8 pC/N in size, with the field along (x, y, z) = (0.30, 0.95, 0.00), and the shear in the plane normal to the field. The crystal isn't polar, so an equal pressure on all sides gives no polarisation.", "The remaining notes are on the crystal's structure and ground state.", "At its size, the gap in r²SCAN+rVV10 is typically 20 to 40% too narrow, by our tests, and can be under half the real one."]}, "run_times": {"this_property": ["r²SCAN+rVV10 finite-difference Γ-point phonons with their ground state (14 atoms, 4×4×4 k-mesh): 5.0 min on 16 vCPUs (Intel Xeon).", "r²SCAN DFPT permittivity and Born charges with their ground state (14 atoms, 4×4×4 k-mesh, further k-points of its own for the field's response): 71 s on 16 vCPUs (Intel Xeon).", "r²SCAN+rVV10 single point with Berry-phase polarisation, 5 runs (14 atoms, 5×5×5 k-mesh): 18 to 55 s each on 16 vCPUs (Intel Xeon), summing to 2.9 min.", "Together these used 2.4 vCPU-hours."]}}